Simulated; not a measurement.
{"series": "SiH4* + Br* → SiH3* + HBr* on tetragonal WSi₂(112)", "what_changes": "the layer that covers the face", "about": "These values are gathered from the members' own records, and the series may have further members that aren't given here. A pair of members is compared in the methods that have both. The methods disagree on it if two put it in opposite orders, each by more than any stated margin, and it's otherwise too close to tell if one is within that margin. Signs are counted likewise. A percentage is null where the mean size is within the margin. Agreement between methods doesn't show that they're right.", "quantities": [{"quantity": "the top above the reactants, in eV", "methods_and_checks": ["Plane-wave PAW DFT. rev-vdW-DF2 made the structures and vibrations, from starts that learned potentials proposed, and r²SCAN+rVV10, optB88-vdW and RPBE are single points on those structures. optB88-vdW is close kin to rev-vdW-DF2, so their agreement shows little. RPBE has no dispersion, so it binds large fragments too weakly, to the slab and to each other. A star marks what is adsorbed. Energies are electronic, with no zero-point energy unless they say so. PET-MAD ran with D3 dispersion. A covered cell keeps its whole layer, and no barrier to getting through that is counted. Against 15 barriers of small molecules on Ru, Rh, Ir and NiAl, derived from measurements (three are those of functionals that match molecular beams, one of them RPBE), the mean absolute error was 0.41 eV (46% of the mean size) in rev-vdW-DF2, 0.50 (55%) in r²SCAN+rVV10, 0.35 (39%) in optB88-vdW and 0.16 (18%) in RPBE. On average rev-vdW-DF2 put the 7 from the gas 0.56 eV (77%) too low, the 5 splittings on the surface 0.29 eV (31%) too low and the 3 recombinations 0.28 eV (22%) too high. In rev-vdW-DF2, 29 differences between them of over 0.2 eV (0.87 on average) were 58% off, and 86% had the right sign. So rev-vdW-DF2 missed our pass mark (0.2 eV and 25%, with differences under 50% off and 85% right in sign). RPBE met it. Trends between faces are barely tested. No measured case had a halogen, a precursor or a large ligand, or was on Mo or a silicide. That check is of clean faces. Among spectators only two values were checked, water's binding among O on Ru and CO's barrier to burning among O on Rh (with 0.44 of a layer, against the measured 0.5), and the mean absolute error was 0.18 eV (20% of the mean size) in rev-vdW-DF2, 0.33 (37%) in r²SCAN+rVV10, 0.18 (21%) in optB88-vdW and 0.27 (30%) in RPBE. These are too few for a pass."], "members": [{"member": "none", "rev-vdW-DF2": 1.33, "r²SCAN+rVV10": 1.38, "optB88-vdW": 1.43, "RPBE": 1.54}, {"member": "Br*, 8 in the cell, or 6.4 a nm²", "note": "Its own record lists doubts. ", "rev-vdW-DF2": 2.22, "r²SCAN+rVV10": 2.5, "optB88-vdW": 2.36, "RPBE": 2.73}], "agreement": {"margin": 0.05, "all methods but RPBE": {"on_each_member's_sign": {"agree": 2, "disagree": 0}, "on_each_pair's_order": {"agree": 1, "disagree": 0}}, "all methods": {"on_each_member's_sign": {"agree": 2, "disagree": 0}, "on_each_pair's_order": {"agree": 1, "disagree": 0}}, "r²SCAN+rVV10 against rev-vdW-DF2": {"on_each_member's_sign": {"agree": 2, "disagree": 0}, "on_each_pair's_order": {"agree": 1, "disagree": 0}, "mean_difference": 0.165, "mean_absolute_difference_as_percent_of_the_mean_size": 9.3, "mean_absolute_difference_in_changes_between_members_as_percent_of_their_mean_size": 25.8}, "optB88-vdW against rev-vdW-DF2": {"on_each_member's_sign": {"agree": 2, "disagree": 0}, "on_each_pair's_order": {"agree": 1, "disagree": 0}, "mean_difference": 0.12, "mean_absolute_difference_as_percent_of_the_mean_size": 6.8, "mean_absolute_difference_in_changes_between_members_as_percent_of_their_mean_size": 4.5}, "RPBE against rev-vdW-DF2": {"on_each_member's_sign": {"agree": 2, "disagree": 0}, "on_each_pair's_order": {"agree": 1, "disagree": 0}, "mean_difference": 0.36, "mean_absolute_difference_as_percent_of_the_mean_size": 20.3, "mean_absolute_difference_in_changes_between_members_as_percent_of_their_mean_size": 33.7}}}]}